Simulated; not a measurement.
{"formula": "KPuGeS3", "space_group": "P2_1/m", "property": "effective masses", "method": {"name": "r²SCAN+rVV10 without spin–orbit coupling or phonons, as the bare bands' conductivity masses, averaged over each edge's carriers at 300 K", "program": "The DFT code and BoltzTraP2 26.3.1"}, "notes": ["A carrier's mass is the harmonic mean over directions.", "The distance to the next band is the least at one k-point, among the states within 0.1 eV of the edge.", "A density-of-states mass is that of one band with both spins which would hold as many carriers.", "The moments are held in their order, which a real crystal may have lost at 300 K. Another order, even of nearly the same energy, can halve or double a heavy mass.", "Values are capped at 50 mₑ. A heavier mass is only rough, and the interpolation's noise can make it far too light.", "In reality an actinide's 5f bands are much changed by spin–orbit coupling and by correlation, which are left out, so the figures for any edge that is made of them are only a rough guide.", "Coordinates of k are in the reciprocal axes of the conventional cell.", "The remaining notes are on the crystal's structure and ground state.", "A partly filled 5f shell has several states in r²SCAN, and a calculation can end in one that is up to 0.1 eV per atom above the lowest, with another gap and another ranking of the magnetic orders.", "r²SCAN puts the filled 5f levels of plutonium too high and the empty ones too low, so the real gap may be much wider than r²SCAN's.", "The ground state's two gaps alone don't show whether spin–orbit coupling has inverted the bands.", "With spin–orbit coupling a gap in r²SCAN+rVV10 is usually too narrow, unless the bands are inverted, so it needn't be nearer the real one than the gap without.", "r²SCAN+rVV10 can choose the wrong magnetic order, or give one to a crystal that really has none."], "caution": "Some of these results are doubtful; see the notes after them.", "structure": {"cell": {"a": 8.129, "b": 3.906, "c": 10.675, "beta": 105.2}, "sites": [["K", "2e", 0.2499, 0.25, 0.2887], ["Pu", "2e", 0.6541, 0.25, 0.1538], ["Ge", "2e", 0.13, 0.25, 0.5609], ["S", "2e", 0.0879, 0.25, 0.7662], ["S", "2e", 0.5938, 0.25, 0.8867], ["S", "2e", 0.6717, 0.25, 0.4214]], "relaxed_in": "r²SCAN+rVV10", "starting_structure": "a calculated one from the Alexandria database"}, "values": {"electron_mass_mₑ": 1.9, "electron_masses_by_direction_mₑ": {"along b": 0.68, "along a": 15, "normal to the ab plane": 47}, "electron_density_of_states_mass_mₑ": 3.5, "effective_density_of_conduction_states_at_300_K_per_cm3": 1.6e+20, "conduction_bottom_at": "Γ", "distance_to_the_next_conduction_band_of_its_spin_eV": 0.0, "distance_to_the_conduction_bottom_of_the_other_spin_eV": 0.03, "hole_mass_mₑ": 15, "hole_masses_by_direction_mₑ": {"along b": 5.8, "at 2° from [101]": 45, "at 14° from [10−1]": "over 50"}, "hole_density_of_states_mass_mₑ": 10, "effective_density_of_valence_states_at_300_K_per_cm3": 7.9e+20, "valence_top_at": "zone-boundary point k = (0, 0, 0.5)", "distance_to_the_next_valence_band_of_its_spin_eV": 0.0, "distance_to_the_valence_top_of_the_other_spin_eV": 0.74}, "ground_state": {"method": "r²SCAN+rVV10", "program": "dft", "energy_above_hull_meV_per_atom": 85, "magnetic_order": "ferromagnetic", "kind_of_order_is_decided_in_this_method": false}, "notes_on_the_results": {"notes": ["Spin–orbit coupling, which is left out, takes much of r²SCAN+rVV10's gap, so the real masses may be far from these, and even several times lighter.", "Holes, whose edge lies at the zone-boundary point k = (0, 0, 0.5): 5.75 mₑ along b, 45.1 at 2° from [101] and 360 at 14° from [10−1], with a harmonic mean of 15.1. Their density-of-states mass, that of one band with both spins which would hold as many carriers as all their valleys do, is 9.95 mₑ. At the edge's own wavevector, the next band of its spin lies 0.12 eV lower. Among the states within 0.1 eV of the edge, that vertical distance falls to zero. The other spin's edge lies about 0.74 eV lower.", "HSE06 puts the valence top at zone-boundary point k = (0.5, 0, −0.5), so the holes' masses may differ from these.", "The gap of these bands, 0.63 eV, is well under HSE06's, 1.44, so their edges may be other states than the real ones, or have other shapes.", "The remaining notes are on the crystal's structure and ground state.", "The ground state's moments on plutonium are the spins alone, without the orbital moments that spin–orbit coupling brings. The real moments on plutonium, and their order, may be quite different, or they may vanish.", "The magnetic order is undecided, since the lowest states are too close to rank with confidence."], "on_the_method": {"known_error": "We have no test on magnets or on bands as narrow as its holes', whose masses depend strongly on the functional, and whose real carriers often hop as small polarons."}}, "run_times": {"this_property": ["r²SCAN+rVV10 single point with band energies, 7 runs (12 atoms, 120 k-points, spin-polarised): from 81 s (bands at 1 k-point) to 3.6 min (bands at 320 k-points) on 16 vCPUs (Intel Xeon), summing to 16 min.", "BoltzTraP2, band interpolation and Boltzmann transport (12 atoms, 11 bands, 811 irreducible k-points): 27 s on 4 vCPUs (Intel Xeon).", "Together these used 4.2 vCPU-hours."]}}